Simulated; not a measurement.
{"series": "dissociative adsorption, as the cover of the other sites changes (reaction: Si₂H₆(g) → Si₂H₅* + H*; crystal: Si; face: (001)-2×1; at the two atoms of one dimer (bare Si and bare Ge))", "what_changes": "the cover of the other sites", "about": "These values are gathered from the members' own records, and the series may have further members that aren't given here. A pair of members is compared in the methods that have both. The methods disagree on it if two put it in opposite orders, each by more than any stated margin, and it's otherwise too close to tell if one is within that margin. Signs are counted likewise. A percentage is null where the mean size is within the margin. Agreement between methods doesn't show that they're right.", "quantities": [{"quantity": "the barrier from the lowest earlier minimum on the surface to the saddle, in eV", "methods_and_checks": [{"for": ["H"], "about": "Plane-wave PAW DFT on slabs in the DFT code, with no zero-point terms. A learned potential proposed the structures, r²SCAN+rVV10 converged them, and any other method is a single point on those. This sort of step missed our check against measurements. Against 3 measured activation energies of hydrides' and HCl's sticking on Si(001) and Ge(001), with zero-point terms added and the lowest of our mechanisms for each, r²SCAN+rVV10 was off by 0.33 eV on average (98% of their mean size), and too low in each. On the same structures the error was 0.26 eV (77%) in HSE06-D3(BJ), 0.21 eV (62%) in rev-vdW-DF2, 0.19 eV (57%) in RPBE. An apparent activation energy of sticking is only a rough measure of the saddle's energy from the gas. RPBE has no dispersion term, so can put a state that dispersion binds, as it does a large adsorbed molecule, far too high. The methods' agreement is therefore also counted without it. A value “on a cluster” is a hybrid's on the slab, corrected to the named method on a cluster that is cut from it, and so isn't independent of that hybrid's."}, {"for": ["none"], "about": "Plane-wave PAW DFT on slabs in the DFT code, with no zero-point terms. A learned potential proposed the structures, r²SCAN+rVV10 converged them, and any other method is a single point on those. This sort of step missed our check against measurements. Against 3 measured activation energies of hydrides' and HCl's sticking on Si(001) and Ge(001), with zero-point terms added and the lowest of our mechanisms for each, r²SCAN+rVV10 was off by 0.33 eV on average (98% of their mean size), and too low in each. On the same structures the error was 0.26 eV (77%) in HSE06-D3(BJ), 0.21 eV (62%) in rev-vdW-DF2, 0.19 eV (57%) in RPBE. An apparent activation energy of sticking is only a rough measure of the saddle's energy from the gas. RPBE has no dispersion term, so can put a state that dispersion binds, as it does a large adsorbed molecule, far too high. The methods' agreement is therefore also counted without it."}], "members": [{"member": "H", "r²SCAN+rVV10": 0.22, "CCSD(T) on a cluster": 0.34, "HSE06-D3(BJ)": 0.27, "rev-vdW-DF2": 0.29, "RPBE": 0.26, "ωB97M-V": 0.39}, {"member": "none", "r²SCAN+rVV10": 0.3, "HSE06-D3(BJ)": 0.4, "rev-vdW-DF2": 0.42, "RPBE": 0.34}], "agreement": {"margin": 0.03, "all methods but CCSD(T) on a cluster and RPBE": {"on_each_member's_sign": {"agree": 2, "disagree": 0}, "on_each_pair's_order": {"agree": 1, "disagree": 0}}, "all methods": {"on_each_member's_sign": {"agree": 2, "disagree": 0}, "on_each_pair's_order": {"agree": 1, "disagree": 0}}, "HSE06-D3(BJ) against r²SCAN+rVV10": {"on_each_member's_sign": {"agree": 2, "disagree": 0}, "on_each_pair's_order": {"agree": 1, "disagree": 0}, "mean_difference": 0.075, "mean_absolute_difference_as_percent_of_the_mean_size": 28.8, "mean_absolute_difference_in_changes_between_members_as_percent_of_their_mean_size": 62.5}, "rev-vdW-DF2 against r²SCAN+rVV10": {"on_each_member's_sign": {"agree": 2, "disagree": 0}, "on_each_pair's_order": {"agree": 1, "disagree": 0}, "mean_difference": 0.095, "mean_absolute_difference_as_percent_of_the_mean_size": 36.5, "mean_absolute_difference_in_changes_between_members_as_percent_of_their_mean_size": 62.5}, "RPBE against r²SCAN+rVV10": {"on_each_member's_sign": {"agree": 2, "disagree": 0}, "on_each_pair's_order": {"agree": 1, "disagree": 0}, "mean_difference": 0.04, "mean_absolute_difference_as_percent_of_the_mean_size": 15.4, "mean_absolute_difference_in_changes_between_members_as_percent_of_their_mean_size": 0.0}}}, {"quantity": "the largest rise on the whole way from the reactants to the products, any desorption included, in eV", "methods_and_checks": [{"for": ["H"], "about": "Plane-wave PAW DFT on slabs in the DFT code, with no zero-point terms. A learned potential proposed the structures, r²SCAN+rVV10 converged them, and any other method is a single point on those. This sort of step missed our check against measurements. Against 3 measured activation energies of hydrides' and HCl's sticking on Si(001) and Ge(001), with zero-point terms added and the lowest of our mechanisms for each, r²SCAN+rVV10 was off by 0.33 eV on average (98% of their mean size), and too low in each. On the same structures the error was 0.26 eV (77%) in HSE06-D3(BJ), 0.21 eV (62%) in rev-vdW-DF2, 0.19 eV (57%) in RPBE. An apparent activation energy of sticking is only a rough measure of the saddle's energy from the gas. RPBE has no dispersion term, so can put a state that dispersion binds, as it does a large adsorbed molecule, far too high. The methods' agreement is therefore also counted without it. A value “on a cluster” is a hybrid's on the slab, corrected to the named method on a cluster that is cut from it, and so isn't independent of that hybrid's."}, {"for": ["none"], "about": "Plane-wave PAW DFT on slabs in the DFT code, with no zero-point terms. A learned potential proposed the structures, r²SCAN+rVV10 converged them, and any other method is a single point on those. This sort of step missed our check against measurements. Against 3 measured activation energies of hydrides' and HCl's sticking on Si(001) and Ge(001), with zero-point terms added and the lowest of our mechanisms for each, r²SCAN+rVV10 was off by 0.33 eV on average (98% of their mean size), and too low in each. On the same structures the error was 0.26 eV (77%) in HSE06-D3(BJ), 0.21 eV (62%) in rev-vdW-DF2, 0.19 eV (57%) in RPBE. An apparent activation energy of sticking is only a rough measure of the saddle's energy from the gas. RPBE has no dispersion term, so can put a state that dispersion binds, as it does a large adsorbed molecule, far too high. The methods' agreement is therefore also counted without it."}], "members": [{"member": "H", "r²SCAN+rVV10": 0.22, "CCSD(T) on a cluster": 0.34, "HSE06-D3(BJ)": 0.27, "rev-vdW-DF2": 0.29, "RPBE": 0.39, "ωB97M-V": 0.39}, {"member": "none", "r²SCAN+rVV10": 0.3, "HSE06-D3(BJ)": 0.4, "rev-vdW-DF2": 0.42, "RPBE": 0.45}], "agreement": {"margin": 0.03, "all methods but CCSD(T) on a cluster and RPBE": {"on_each_member's_sign": {"agree": 2, "disagree": 0}, "on_each_pair's_order": {"agree": 1, "disagree": 0}}, "all methods": {"on_each_member's_sign": {"agree": 2, "disagree": 0}, "on_each_pair's_order": {"agree": 1, "disagree": 0}}, "HSE06-D3(BJ) against r²SCAN+rVV10": {"on_each_member's_sign": {"agree": 2, "disagree": 0}, "on_each_pair's_order": {"agree": 1, "disagree": 0}, "mean_difference": 0.075, "mean_absolute_difference_as_percent_of_the_mean_size": 28.8, "mean_absolute_difference_in_changes_between_members_as_percent_of_their_mean_size": 62.5}, "rev-vdW-DF2 against r²SCAN+rVV10": {"on_each_member's_sign": {"agree": 2, "disagree": 0}, "on_each_pair's_order": {"agree": 1, "disagree": 0}, "mean_difference": 0.095, "mean_absolute_difference_as_percent_of_the_mean_size": 36.5, "mean_absolute_difference_in_changes_between_members_as_percent_of_their_mean_size": 62.5}, "RPBE against r²SCAN+rVV10": {"on_each_member's_sign": {"agree": 2, "disagree": 0}, "on_each_pair's_order": {"agree": 1, "disagree": 0}, "mean_difference": 0.16, "mean_absolute_difference_as_percent_of_the_mean_size": 61.5, "mean_absolute_difference_in_changes_between_members_as_percent_of_their_mean_size": 25.0}}}, {"quantity": "the saddle's energy from the gas, in eV", "methods_and_checks": [{"for": ["H"], "about": "Plane-wave PAW DFT on slabs in the DFT code, with no zero-point terms. A learned potential proposed the structures, r²SCAN+rVV10 converged them, and any other method is a single point on those. This sort of step missed our check against measurements. Against 3 measured activation energies of hydrides' and HCl's sticking on Si(001) and Ge(001), with zero-point terms added and the lowest of our mechanisms for each, r²SCAN+rVV10 was off by 0.33 eV on average (98% of their mean size), and too low in each. On the same structures the error was 0.26 eV (77%) in HSE06-D3(BJ), 0.21 eV (62%) in rev-vdW-DF2, 0.19 eV (57%) in RPBE. An apparent activation energy of sticking is only a rough measure of the saddle's energy from the gas. RPBE has no dispersion term, so can put a state that dispersion binds, as it does a large adsorbed molecule, far too high. The methods' agreement is therefore also counted without it. A value “on a cluster” is a hybrid's on the slab, corrected to the named method on a cluster that is cut from it, and so isn't independent of that hybrid's."}, {"for": ["none"], "about": "Plane-wave PAW DFT on slabs in the DFT code, with no zero-point terms. A learned potential proposed the structures, r²SCAN+rVV10 converged them, and any other method is a single point on those. This sort of step missed our check against measurements. Against 3 measured activation energies of hydrides' and HCl's sticking on Si(001) and Ge(001), with zero-point terms added and the lowest of our mechanisms for each, r²SCAN+rVV10 was off by 0.33 eV on average (98% of their mean size), and too low in each. On the same structures the error was 0.26 eV (77%) in HSE06-D3(BJ), 0.21 eV (62%) in rev-vdW-DF2, 0.19 eV (57%) in RPBE. An apparent activation energy of sticking is only a rough measure of the saddle's energy from the gas. RPBE has no dispersion term, so can put a state that dispersion binds, as it does a large adsorbed molecule, far too high. The methods' agreement is therefore also counted without it."}], "members": [{"member": "H", "r²SCAN+rVV10": -0.28, "CCSD(T) on a cluster": -0.2, "HSE06-D3(BJ)": -0.4, "rev-vdW-DF2": -0.16, "RPBE": 0.39, "ωB97M-V": -0.24}, {"member": "none", "r²SCAN+rVV10": -0.38, "HSE06-D3(BJ)": -0.48, "rev-vdW-DF2": -0.23, "RPBE": 0.45}], "agreement": {"margin": 0.03, "all methods but CCSD(T) on a cluster and RPBE": {"on_each_member's_sign": {"agree": 2, "disagree": 0}, "on_each_pair's_order": {"agree": 1, "disagree": 0}}, "all methods": {"on_each_member's_sign": {"agree": 0, "disagree": 2}, "on_each_pair's_order": {"agree": 0, "disagree": 1}}, "HSE06-D3(BJ) against r²SCAN+rVV10": {"on_each_member's_sign": {"agree": 2, "disagree": 0}, "on_each_pair's_order": {"agree": 1, "disagree": 0}, "mean_difference": -0.11, "mean_absolute_difference_as_percent_of_the_mean_size": 33.3, "mean_absolute_difference_in_changes_between_members_as_percent_of_their_mean_size": 20.0}, "rev-vdW-DF2 against r²SCAN+rVV10": {"on_each_member's_sign": {"agree": 2, "disagree": 0}, "on_each_pair's_order": {"agree": 1, "disagree": 0}, "mean_difference": 0.135, "mean_absolute_difference_as_percent_of_the_mean_size": 40.9, "mean_absolute_difference_in_changes_between_members_as_percent_of_their_mean_size": 30.0}, "RPBE against r²SCAN+rVV10": {"on_each_member's_sign": {"agree": 0, "disagree": 2}, "on_each_pair's_order": {"agree": 0, "disagree": 1}, "mean_difference": 0.75, "mean_absolute_difference_as_percent_of_the_mean_size": 227.3, "mean_absolute_difference_in_changes_between_members_as_percent_of_their_mean_size": 160.0}}}, {"quantity": "the adsorption energy, in eV", "methods_and_checks": [{"for": ["H"], "about": "Plane-wave PAW DFT on slabs in the DFT code, with no zero-point terms. A learned potential proposed the structures, r²SCAN+rVV10 converged them, and any other method is a single point on those. This sort of step missed our check against measurements. Against 3 measured activation energies of hydrides' and HCl's sticking on Si(001) and Ge(001), with zero-point terms added and the lowest of our mechanisms for each, r²SCAN+rVV10 was off by 0.33 eV on average (98% of their mean size), and too low in each. On the same structures the error was 0.26 eV (77%) in HSE06-D3(BJ), 0.21 eV (62%) in rev-vdW-DF2, 0.19 eV (57%) in RPBE. An apparent activation energy of sticking is only a rough measure of the saddle's energy from the gas. RPBE has no dispersion term, so can put a state that dispersion binds, as it does a large adsorbed molecule, far too high. The methods' agreement is therefore also counted without it. A value “on a cluster” is a hybrid's on the slab, corrected to the named method on a cluster that is cut from it, and so isn't independent of that hybrid's."}, {"for": ["none"], "about": "Plane-wave PAW DFT on slabs in the DFT code, with no zero-point terms. A learned potential proposed the structures, r²SCAN+rVV10 converged them, and any other method is a single point on those. This sort of step missed our check against measurements. Against 3 measured activation energies of hydrides' and HCl's sticking on Si(001) and Ge(001), with zero-point terms added and the lowest of our mechanisms for each, r²SCAN+rVV10 was off by 0.33 eV on average (98% of their mean size), and too low in each. On the same structures the error was 0.26 eV (77%) in HSE06-D3(BJ), 0.21 eV (62%) in rev-vdW-DF2, 0.19 eV (57%) in RPBE. An apparent activation energy of sticking is only a rough measure of the saddle's energy from the gas. RPBE has no dispersion term, so can put a state that dispersion binds, as it does a large adsorbed molecule, far too high. The methods' agreement is therefore also counted without it."}], "members": [{"member": "H", "r²SCAN+rVV10": -0.51, "CCSD(T) on a cluster": -0.54, "HSE06-D3(BJ)": -0.67, "rev-vdW-DF2": -0.46, "RPBE": 0.13, "ωB97M-V": -0.62}, {"member": "none", "r²SCAN+rVV10": -0.69, "HSE06-D3(BJ)": -0.88, "rev-vdW-DF2": -0.65, "RPBE": 0.11}], "agreement": {"margin": 0.03, "all methods but CCSD(T) on a cluster and RPBE": {"on_each_member's_sign": {"agree": 2, "disagree": 0}, "on_each_pair's_order": {"agree": 1, "disagree": 0}}, "all methods": {"on_each_member's_sign": {"agree": 0, "disagree": 2}, "on_each_pair's_order": {"agree": 0, "disagree": 0, "too_close_to_tell": 1}}, "HSE06-D3(BJ) against r²SCAN+rVV10": {"on_each_member's_sign": {"agree": 2, "disagree": 0}, "on_each_pair's_order": {"agree": 1, "disagree": 0}, "mean_difference": -0.175, "mean_absolute_difference_as_percent_of_the_mean_size": 29.2, "mean_absolute_difference_in_changes_between_members_as_percent_of_their_mean_size": 16.7}, "rev-vdW-DF2 against r²SCAN+rVV10": {"on_each_member's_sign": {"agree": 2, "disagree": 0}, "on_each_pair's_order": {"agree": 1, "disagree": 0}, "mean_difference": 0.045, "mean_absolute_difference_as_percent_of_the_mean_size": 7.5, "mean_absolute_difference_in_changes_between_members_as_percent_of_their_mean_size": 5.6}, "RPBE against r²SCAN+rVV10": {"on_each_member's_sign": {"agree": 0, "disagree": 2}, "on_each_pair's_order": {"agree": 0, "disagree": 0, "too_close_to_tell": 1}, "mean_difference": 0.72, "mean_absolute_difference_as_percent_of_the_mean_size": 120.0, "mean_absolute_difference_in_changes_between_members_as_percent_of_their_mean_size": 88.9}}}, {"quantity": "the reaction energy, in eV", "methods_and_checks": [{"for": ["H"], "about": "Plane-wave PAW DFT on slabs in the DFT code, with no zero-point terms. A learned potential proposed the structures, r²SCAN+rVV10 converged them, and any other method is a single point on those. This sort of step missed our check against measurements. Against 3 measured activation energies of hydrides' and HCl's sticking on Si(001) and Ge(001), with zero-point terms added and the lowest of our mechanisms for each, r²SCAN+rVV10 was off by 0.33 eV on average (98% of their mean size), and too low in each. On the same structures the error was 0.26 eV (77%) in HSE06-D3(BJ), 0.21 eV (62%) in rev-vdW-DF2, 0.19 eV (57%) in RPBE. An apparent activation energy of sticking is only a rough measure of the saddle's energy from the gas. RPBE has no dispersion term, so can put a state that dispersion binds, as it does a large adsorbed molecule, far too high. The methods' agreement is therefore also counted without it. A value “on a cluster” is a hybrid's on the slab, corrected to the named method on a cluster that is cut from it, and so isn't independent of that hybrid's."}, {"for": ["none"], "about": "Plane-wave PAW DFT on slabs in the DFT code, with no zero-point terms. A learned potential proposed the structures, r²SCAN+rVV10 converged them, and any other method is a single point on those. This sort of step missed our check against measurements. Against 3 measured activation energies of hydrides' and HCl's sticking on Si(001) and Ge(001), with zero-point terms added and the lowest of our mechanisms for each, r²SCAN+rVV10 was off by 0.33 eV on average (98% of their mean size), and too low in each. On the same structures the error was 0.26 eV (77%) in HSE06-D3(BJ), 0.21 eV (62%) in rev-vdW-DF2, 0.19 eV (57%) in RPBE. An apparent activation energy of sticking is only a rough measure of the saddle's energy from the gas. RPBE has no dispersion term, so can put a state that dispersion binds, as it does a large adsorbed molecule, far too high. The methods' agreement is therefore also counted without it."}], "members": [{"member": "H", "r²SCAN+rVV10": -2.28, "CCSD(T) on a cluster": -2.43, "HSE06-D3(BJ)": -2.45, "rev-vdW-DF2": -2.01, "RPBE": -1.34, "ωB97M-V": -2.44}, {"member": "none", "r²SCAN+rVV10": -2.23, "HSE06-D3(BJ)": -2.38, "rev-vdW-DF2": -1.93, "RPBE": -1.21}], "agreement": {"margin": 0.03, "all methods but CCSD(T) on a cluster and RPBE": {"on_each_member's_sign": {"agree": 2, "disagree": 0}, "on_each_pair's_order": {"agree": 1, "disagree": 0}}, "all methods": {"on_each_member's_sign": {"agree": 2, "disagree": 0}, "on_each_pair's_order": {"agree": 1, "disagree": 0}}, "HSE06-D3(BJ) against r²SCAN+rVV10": {"on_each_member's_sign": {"agree": 2, "disagree": 0}, "on_each_pair's_order": {"agree": 1, "disagree": 0}, "mean_difference": -0.16, "mean_absolute_difference_as_percent_of_the_mean_size": 7.1, "mean_absolute_difference_in_changes_between_members_as_percent_of_their_mean_size": 40.0}, "rev-vdW-DF2 against r²SCAN+rVV10": {"on_each_member's_sign": {"agree": 2, "disagree": 0}, "on_each_pair's_order": {"agree": 1, "disagree": 0}, "mean_difference": 0.285, "mean_absolute_difference_as_percent_of_the_mean_size": 12.6, "mean_absolute_difference_in_changes_between_members_as_percent_of_their_mean_size": 60.0}, "RPBE against r²SCAN+rVV10": {"on_each_member's_sign": {"agree": 2, "disagree": 0}, "on_each_pair's_order": {"agree": 1, "disagree": 0}, "mean_difference": 0.98, "mean_absolute_difference_as_percent_of_the_mean_size": 43.5, "mean_absolute_difference_in_changes_between_members_as_percent_of_their_mean_size": 160.0}}}]}